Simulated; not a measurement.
{"formula": "GaTe", "space_group": "C2/m", "property": "the electronic and static permittivities, Born charges and optical vibrations at Γ", "method": {"name": "the dielectric response, starting from the crystal as relaxed in PBE+D3", "program": "our DFT code", "run_in": "PBE+D3", "as_run": ["Our DFT code calculated the response to a field and the vibrations at Γ by perturbation theory in PBE+D3, for the relaxed crystal. The k-mesh may be coarse for the vibrations. It wasn't refined further, since a small error in their forces would change the static permittivity by under 4%."], "by_quantity": ["birefringence: PBE+D3, of the electrons alone, at long wavelengths; in size", "refractive index: PBE+D3, of the electrons alone, at long wavelengths"], "in_general": "Perturbation theory gives the electronic permittivity and, except in most magnets, the Born charges. Where it can't take the ground state's functional, another stands in. Harmonic vibrations give the ions' part. Against measurements, r²SCAN's electronic permittivity was typically 5% off (HSE06's 2%), at worst 31% high or 66% low, and the top frequency 3%. Across 120 crystals, r²SCAN's static permittivity was typically 4% off below 20, and 21% above. Our DFT code gives the electrons' response and force constants. A repeat uses VASP. Our own scripts take slopes where runs give only forces or Berry phases, impose symmetry and sum rules, find the modes, and apply Gonze and Lee's formulas.", "caveats": ["In our tests r²SCAN's ε∞ was 7% above measurement in GaAs, but 29% in Cu₂O, whose band edge has d states."]}, "caution": "Some of these results are doubtful; see the notes after them.", "structure": {"cell": {"a": 17.157, "b": 4.102, "c": 10.368, "beta": 102.96}, "sites": [["Ga", "4i", 0.0636, 0, 0.0824], ["Ga", "4i", 0.2576, 0, 0.7013], ["Ga", "4i", 0.3635, 0, 0.5792], ["Te", "4i", 0.0381, 0, 0.3303], ["Te", "4i", 0.3447, 0, 0.3177], ["Te", "4i", 0.3413, 0, 0.9523]], "relaxed_in": "PBE+D3", "starting_structure": "a measured one from the Crystallography Open Database"}, "values": {"electronic_permittivity": 11.32, "static_permittivity": 13.8, "refractive_index": 3.365, "birefringence": 0.187, "lowest_optical_vibration_at_Γ_in_cm⁻¹": 39, "highest_vibration_at_Γ_without_the_longitudinal_shift_in_cm⁻¹": 277, "highest_vibration_at_Γ_with_the_longitudinal_shift_in_cm⁻¹": 277}, "notes_on_the_results": {"notes": ["Our DFT code calculated the response to a field and the vibrations at Γ by perturbation theory in PBE+D3, for the relaxed crystal. The k-mesh may be coarse for the vibrations. It wasn't refined further, since a small error in their forces would change the static permittivity by under 4%.", "Electronic permittivity ε∞, with the ions held: 11.48 along b, and from 10.62 to 11.87 in the plane of a and c, with a mean of 11.32. Well below the gap and above the vibrations, the mean gives a refractive index of 3.365, and the birefringence is 0.187. Light that passes straight through the layers has indices of 3.389 and 3.442, which differ by 0.053. In PBE+D3, whose gaps are usually too narrow, the least direct gap is only 0.80 eV, so the index and the figures that follow from it may be too large. In our tests r²SCAN's ε∞ was 7% above measurement in GaAs, but 29% in Cu₂O, whose band edge has d states.", "Born charges in e, as means over directions: Ga1 +1.79 (principal values +1.07, +2.14 and +2.14), Ga2 +1.81 (principal values +0.85, +2.20 and +2.37), Ga3 +1.78 (principal values +0.86, +2.22 and +2.25), Te1 −1.82 (principal values −2.30, −2.16 and −1.01), Te2 −1.65 (principal values −2.26, −1.84 and −0.86), Te3 −1.90 (principal values −2.54, −2.18 and −0.97).", "Static permittivity, with the ions free and the cell held: 14.7 along b, and from 11.2 to 15.5 in the plane of a and c, with a mean of 13.8. For a field straight across the layers it is 11.2. Of the 2.46 that the ions add to the mean, 0.82 comes from the vibration at 172 cm⁻¹ (kinetic energy 64% Ga and 36% Te), 0.61 from that at 138 cm⁻¹ (54% Te and 46% Ga) and 0.37 from that at 191 cm⁻¹ (71% Ga and 29% Te). The polar vibrations' mean frequency, weighted by what each adds and taken over inverse squares, is 160 cm⁻¹. That leaves out those under 89 cm⁻¹, which together add only 0.09.", "Optical vibrations at Γ, without the longitudinal shift, run from 39 to 277 cm⁻¹, and number 33. The lowest one's kinetic energy is 62% Te and 38% Ga, and the highest one's 93% Ga. With the field that a long polar wave brings, the polar vibrations reach 269 cm⁻¹ at most, so the highest frequency is still the 277 of one that isn't polar."], "on_the_method": {"caveats": ["In PBE+D3, whose gaps are usually too narrow, the least direct gap is only 0.80 eV, so the index and the figures that follow from it may be too large."]}}, "run_times": {"this_calculation": ["Our DFT code, PBE+D3 DFPT Γ-point phonons, permittivity and Born charges with their ground state (12 atoms, 60 k-points, 336-point k-mesh for the field's response in a reduced basis): 8.5 min on 16 vCPUs (Intel Xeon).", "Our DFT code, PBE+D3 DFPT permittivity and Born charges with their ground state (12 atoms, 288 k-points, 2,880-point k-mesh for the field's response in a reduced basis): 12 min on 32 vCPUs (AMD EPYC).", "Together these used 8.6 vCPU-hours."]}}